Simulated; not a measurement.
{"formula": "DyHo2YN4", "space_group": "P2/m", "property": "effective masses", "method": {"name": "r²SCAN without spin–orbit coupling or phonons, as the bare bands' conductivity masses, averaged over each edge's carriers at 300 K", "program": "Our DFT code and BoltzTraP2 26.3.1"}, "notes": ["A carrier's mass is the harmonic mean over directions.", "The distance to the next band is the least at one k-point, among the states within 0.1 eV of the edge.", "Real 4f levels, which are left out, can lie within the gap, and then take the place of a band edge.", "Coordinates of k are in the reciprocal axes of the conventional cell.", "The remaining notes are on the crystal's structure and ground state.", "Dy and Ho are calculated as trivalent, with their 4f electrons held in the core, so those moments and levels are left out. Their PAW files are pslibrary's, regenerated with an added f projector that was set by agreement with VASP."], "caution": "Some of these results are doubtful; see the notes after them.", "values": {"electron_mass_mₑ": 0.2, "electron_masses_by_direction_mₑ": {"along b": 0.19, "along [10−1]": 0.2, "along [101]": 0.2}, "electron_density_of_states_mass_mₑ": 0.58, "effective_density_of_conduction_states_at_300_K_per_cm3": 1.1e+19, "conduction_bottom_at": "zone-boundary point k = (0.5, 0.5, −0.5)", "distance_to_the_next_conduction_band_eV": 0.0, "hole_mass_mₑ": 0.5, "hole_masses_by_direction_mₑ": {"along b": 0.48, "at 10° from the normal to the ab plane": 0.5, "at 10° from a": 0.51}, "hole_density_of_states_mass_mₑ": 1.2, "effective_density_of_valence_states_at_300_K_per_cm3": 3.2e+19, "valence_top_at": "Γ", "distance_to_the_next_valence_band_eV": 0.0}, "structure": {"cell": {"a": 5.967, "b": 3.445, "c": 5.967, "beta": 109.47}, "sites": [["Dy", "1a", 0, 0, 0], ["Ho", "1f", 0, 0.5, 0.5], ["Ho", "1g", 0.5, 0, 0.5], ["Y", "1e", 0.5, 0.5, 0], ["N", "2m", 0.2492, 0, 0.7482], ["N", "2n", 0.2504, 0.5, 0.2517]], "relaxed_in": "r²SCAN", "starting_structure": "a calculated one from the Alexandria database"}, "ground_state": {"method": "r²SCAN", "program": "our DFT code", "energy_above_hull_meV_per_atom": 2, "magnetic_order_without_4f_moments": "none"}, "notes_on_the_results": {"notes": ["The conduction band comes within 0.02 eV of its bottom at Γ too.", "Two bands meet at the conduction bottom, to within 5 meV.", "Three bands meet at the valence top, to within 5 meV.", "The gap of these bands, 0.44 eV, is well under HSE06's, 0.93, so a light band's mass is probably too light.", "The remaining notes are on the crystal's structure and ground state.", "In r²SCAN, a gap as narrow as this crystal's is often half the real one, or less."], "on_the_method": {"known_error": "These bands' gap is far from HSE06's, which our tests don't cover, and a light band's mass can then be off by a factor of two or more."}}, "run_times": {"this_property": ["Our DFT code, r²SCAN single point with band energies, 2 runs (8 atoms, 210 k-points): 18 s (bands at 1 k-point) and 21 s (bands at 126 k-points) on 4 vCPUs (Intel Xeon).", "Our DFT code, r²SCAN single point with band energies, 4 runs (8 atoms, 210 k-points): from 8 s to 13 s (both of those: bands at 320 k-points) on 16 vCPUs (Intel Xeon), summing to 45 s.", "BoltzTraP2, band interpolation and Boltzmann transport (8 atoms, 7 bands, 632 irreducible k-points): 9 s on 4 vCPUs (AMD EPYC).", "Together these used 15 vCPU-minutes."]}}